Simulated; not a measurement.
{"formula": "Ni5Pd4", "space_group": "I4/mmm", "property": "magnetic moments under pressure", "method": {"name": "r²SCAN, from cells of slightly less and more volume with the shape and atoms relaxed, at 0 K", "program": "dft", "known_error": "In our tests of r²SCAN on three strongly magnetic metals, the net moment's fall with pressure was within 12% of the measured one in two of them, but three times too small in YFe₂, and in 29 crystals whose d ln m/d ln V was 1 or more, another meta-GGA found no magnetic order in half, and typically differed by a factor of two in the rest."}, "notes": ["The remaining notes are on the crystal's structure and ground state.", "r²SCAN can give a metal moments that are too large, or that the real one lacks, and can choose the wrong order."], "caution": "Some of these results are doubtful; see the notes after them.", "values": {"log_moment_slope_with_log_volume": 0.69, "hydrostatic_bulk_modulus_GPa": 193}, "structure": {"cell": {"a": 7.818, "c": 3.725}, "sites": [["Ni", "2a", 0, 0, 0], ["Ni", "8h", 0.3399, 0.3399, 0], ["Pd", "8i", 0.3204, 0, 0]], "relaxed_in": "r²SCAN", "starting_structure": "a calculated one from the Alexandria database"}, "ground_state": {"method": "r²SCAN", "program": "dft", "energy_above_hull_meV_per_atom": 31, "magnetic_order": "ferromagnetic"}, "notes_on_the_results": {"notes": ["With 2% less and more volume (steps of 0.02 in ln V), and the shape and atoms relaxed, in the same magnetic order, the pressure changes by +4.05 and −3.65 GPa, which is a bulk modulus of 193 GPa. Each 1% of volume changes a by 0.35% and c by 0.30%.", "The integral of the spin density's size, which is 0.73 μB per atom, changes by −1.41% when squeezed and by +1.36% when stretched, so d ln m/d ln V is 0.69. The net moment changes by −0.074 and +0.072 μB per formula unit.", "Its elastic constants didn't settle whether the structure is mechanically stable, and these results are for it with its symmetry kept."]}, "run_times": {"this_property": ["r²SCAN relaxation in a fixed cell, 5 runs (9 atoms, 1,029 k-points, spin-polarised): from 26 s (3 steps) to 44 s (4 steps) on 16 vCPUs (AMD EPYC), summing to 3.0 min."]}}